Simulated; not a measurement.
{"material": "amorphous SiO₂/largely crystalline HfO₂ with an oxide layer of 75% Ta and 25% Y", "family": "dipole layers between amorphous silica and largely crystalline hafnia", "design": {"dopant": "Ta", "codopant": "Y", "share": 25}, "added_cations_1e14_per_cm2": {"Ta": 5.44, "Y": 1.81}, "method": "Learned potentials made this structure. NEP89 quenched the two films, and PET-MAD relaxed them, and then, with every mass set to 25 u, melted the middle of the stack at 5000 K, held it at 3200 K for 4.5 ps, cooled it to 1400 K in 9 ps and then to 100 K, and relaxed it. r²SCAN at 500 eV (PAW, Γ point, dipole correction) then relaxed it for up to 12 steps, towards 0.12 eV/Å. Atoms tagged 0 stayed where the potentials put them, and those tagged 2 moved as one body. The undoped stacks' and crystalline oxides' values were calculated beforehand in the DFT code, with the same PAW files. A threshold shift is the vacuum step of a blank, which is the same stack with a layer of HfO₂, less this stack's.", "check_against_measurements": "This method missed its check: for six elements, differences between mean shifts were 0.32 V off, where 0.25 was allowed and predicting no change gives 0.44. That supports a large change's direction, and not its size. The other quantities are unchecked. Measured with Y alone, in other stacks: −0.14 V for 0.1 nm of its oxide, and −0.22 V for 0.7 nm (Zheng et al., IEEE Transactions on Electron Devices, 2022).", "limits": "There is no silicon channel, gate metal or fixed charge, and the layer was put at the interface by hand. The potentials have no explicit long-range electrostatics. PET-MAD's energies favour large dipoles more than r²SCAN's do, so it probably exaggerates differences between layers. The slab's free faces can set its gap. The melt's height is fixed by an assumed volume for each oxide, which the added thickness mostly repeats.", "note": "This is one small glass. Its step scatters from glass to glass by 0.6 to 1.2 V, depending on the layer, so only the mean of many is a prediction. A state's shares are as the DFT code divides it among the atoms, and another division would give other shares.", "zero_of_the_shifts": "The blank only adds HfO₂ to HfO₂, which should shift nothing, yet its vacuum step lies 0.26 ± 0.05 V from that of the stack with no layer, for an unknown cause. So the zero of these shifts is unsure by about that much, and those from the blank were mostly more negative than the measured ones. This layer's mean shift is negative from the blank and positive from the stack with no layer, so the calculation doesn't show which way it moves a threshold.", "threshold_shift_of_all_cells_V": {"mean": -0.207, "standard_error": 0.069, "cells": 126, "mean_from_the_stack_with_no_layer": 0.056}, "r2SCAN": {"vacuum_step_hafnia_less_silica_eV": -1.999, "slab_gap_eV": 3.473, "highest_filled_state_shares": {"O": 0.94, "Si": 0.0, "Hf": 0.05, "Ta": 0.01, "Y": 0.0}, "lowest_empty_state_shares": {"O": 0.33, "Si": 0.0, "Hf": 0.04, "Ta": 0.63, "Y": 0.0}, "threshold_shift_V": 0.406, "largest_force_left_eV_per_angstrom": 0.076, "dopants": {"Ta": {"effective_coordination_number": 4.49, "oxygen_bond_angstrom": 1.909, "share_of_its_oxygens_on_Si": 0.08, "share_of_its_oxygens_on_Hf": 0.71}, "Y": {"effective_coordination_number": 5.16, "oxygen_bond_angstrom": 2.259, "share_of_its_oxygens_on_Si": 0.3, "share_of_its_oxygens_on_Hf": 0.4}}, "Si_O_Si_bridges": 45, "oxygens_on_one_Si": 6, "O_O_bonds": 0}, "structure_from_the_learned_potentials": {"cell_angstrom": [10.5, 10.5, 30.0], "elements": "O O O Si O Si O Si O O O Si Si O Si O Si O O Si O O O Si Si O O O Si Si O Si O Si O Si O Si O Si O O Si O Si O O O O Si O O O O O O O O O O Si O Si O Si O O O O O Si O O O O O Hf O Hf Hf Hf Hf O O O O Hf O O Hf O O Hf O O Hf O O Hf O O O Hf O O O O Hf O Hf Hf O O O Hf O Hf O Hf O Hf O O Hf O O O O O O O O O O Hf Hf O Hf O Hf O O Hf O Ta Y Ta O O Ta O O O O O Ta O O Ta O O Ta O O O O O O Y O", "tags": "00010110010111000001011011011100011010101001101101001010110000110101000111112111221121212222221222112111212122122211121211122221211211212212211211111111111111111111111111", "positions_angstrom": [[5.747, 2.725, 7.823], [1.735, 3.892, 5.854], [0.318, 4.396, 8.001], [6.326, 2.964, 9.352], [6.294, 5.914, 7.683], [5.041, 3.921, 11.709], [1.971, 3.928, 10.024], [0.259, 4.372, 6.374], [9.318, 0.576, 5.593], [9.447, 5.351, 13.141], [5.131, 6.697, 5.587], [9.65, 9.096, 11.315], [0.788, 4.911, 9.451], [1.422, 1.85, 11.651], [8.843, 1.992, 6.253], [10.344, 5.91, 5.97], [7.461, 5.685, 8.785], [9.013, 8.357, 6.233], [1.593, 8.544, 7.957], [6.846, 8.038, 10.811], [6.5, 4.325, 5.632], [5.596, 8.796, 10.069], [10.052, 10.46, 12.173], [5.953, 2.95, 6.234], [1.499, 8.053, 9.482], [6.506, 7.683, 12.38], [3.918, 0.04, 8.82], [10.04, 4.783, 10.507], [10.186, 4.419, 12.079], [4.227, 8.933, 9.207], [9.634, 3.344, 5.763], [9.035, 6.769, 6.435], [1.346, 0.962, 8.625], [2.122, 3.329, 11.539], [3.774, 1.581, 15.47], [6.416, 5.857, 6.054], [0.313, 8.88, 10.2], [2.049, 9.017, 6.474], [6.676, 1.727, 10.448], [10.226, 0.905, 8.656], [7.188, 6.624, 10.072], [4.352, 7.884, 7.926], [3.193, 3.701, 6.582], [1.269, 6.452, 9.476], [5.694, 6.469, 13.156], [0.735, 9.336, 5.617], [2.959, 8.418, 10.108], [5.326, 5.454, 11.953], [9.304, 1.963, 7.822], [6.498, 1.518, 12.144], [8.743, 6.346, 8.007], [9.842, 10.011, 7.929], [1.26, 4.346, 12.465], [4.4, 3.028, 5.669], [8.118, 9.079, 10.736], [3.531, 5.275, 7.063], [5.113, 3.716, 10.109], [3.604, 3.313, 12.135], [7.236, 1.981, 5.918], [2.794, 10.474, 6.582], [9.833, 9.723, 6.329], [7.792, 6.409, 5.479], [10.328, 1.468, 11.628], [5.11, 0.699, 12.694], [3.943, 6.858, 6.69], [9.761, 1.306, 10.131], [7.516, 4.09, 9.102], [9.714, 7.768, 12.202], [2.828, 7.73, 5.876], [3.059, 2.506, 7.705], [2.815, 0.906, 7.934], [7.645, 0.961, 13.1], [3.664, 4.654, 18.901], [6.168, 0.636, 15.617], [2.472, 8.047, 20.828], [1.543, 5.624, 20.175], [0.437, 5.635, 24.09], [3.904, 5.103, 16.006], [0.498, 7.347, 20.354], [3.194, 7.202, 15.318], [2.188, 8.3, 22.986], [7.436, 5.636, 24.09], [6.776, 6.412, 17.968], [5.418, 3.285, 16.829], [7.438, 6.888, 22.507], [7.048, 1.628, 18.37], [9.186, 8.299, 22.989], [10.441, 4.37, 15.74], [7.435, 4.164, 22.703], [5.684, 3.048, 22.992], [0.436, 9.415, 22.703], [9.185, 4.488, 24.518], [7.438, 0.384, 24.096], [7.434, 1.638, 22.515], [5.455, 0.51, 20.404], [0.437, 0.383, 24.097], [5.691, 9.737, 24.518], [2.187, 4.486, 24.52], [10.445, 2.833, 16.996], [8.955, 0.347, 20.178], [7.439, 9.417, 22.699], [5.598, 8.277, 20.959], [7.476, 6.75, 20.318], [0.324, 2.146, 19.011], [5.682, 1.68, 24.469], [2.033, 2.843, 20.877], [2.185, 6.928, 24.458], [0.709, 0.897, 20.452], [5.686, 6.931, 24.46], [3.935, 5.636, 24.088], [3.948, 2.06, 20.416], [3.933, 4.163, 22.7], [9.184, 9.735, 24.521], [9.188, 1.678, 24.469], [6.13, 5.317, 16.32], [9.259, 5.66, 20.432], [7.341, 1.609, 20.434], [2.184, 1.676, 24.471], [10.479, 6.064, 16.964], [5.684, 4.49, 24.514], [4.232, 9.386, 20.038], [5.052, 7.286, 16.28], [5.745, 2.935, 20.873], [2.184, 3.046, 22.995], [0.436, 6.888, 22.505], [3.937, 6.888, 22.505], [2.189, 9.734, 24.516], [1.498, 7.152, 14.136], [9.189, 6.929, 24.462], [0.549, 9.508, 19.684], [2.732, 0.359, 20.314], [0.436, 1.636, 22.513], [4.256, 7.68, 18.877], [7.443, 8.54, 19.068], [9.184, 3.048, 22.994], [3.898, 6.285, 20.253], [3.934, 1.637, 22.513], [5.689, 8.3, 22.986], [9.058, 2.906, 20.895], [3.939, 0.383, 24.096], [3.941, 9.416, 22.702], [9.148, 8.15, 20.916], [0.09, 4.131, 20.135], [0.436, 4.163, 22.703], [9.232, 9.346, 18.9], [8.584, 3.837, 14.541], [5.567, 1.354, 17.348], [1.796, 6.671, 16.754], [3.68, 9.275, 14.951], [4.59, 0.316, 14.516], [9.972, 9.112, 14.548], [1.904, 2.998, 16.897], [4.268, 6.906, 13.706], [7.736, 4.28, 16.361], [7.236, 8.885, 16.283], [3.534, 3.769, 17.276], [10.044, 7.499, 18.482], [6.18, 3.096, 12.552], [6.111, 8.233, 17.516], [5.106, 9.986, 17.983], [5.772, 5.738, 20.493], [10.187, 7.392, 14.006], [9.63, 2.833, 12.319], [10.137, 4.469, 18.242], [9.31, 10.267, 17.364], [4.016, 1.972, 18.365], [9.342, 1.95, 15.588], [6.545, 5.695, 14.34], [8.469, 10.494, 15.142], [9.299, 6.732, 15.548]]}, "structure_after_r2SCAN": {"cell_angstrom": [10.5, 10.5, 30.0], "elements": "O O O Si O Si O Si O O O Si Si O Si O Si O O Si O O O Si Si O O O Si Si O Si O Si O Si O Si O Si O O Si O Si O O O O Si O O O O O O O O O O Si O Si O Si O O O O O Si O O O O O Hf O Hf Hf Hf Hf O O O O Hf O O Hf O O Hf O O Hf O O Hf O O O Hf O O O O Hf O Hf Hf O O O Hf O Hf O Hf O Hf O O Hf O O O O O O O O O O Hf Hf O Hf O Hf O O Hf O Ta Y Ta O O Ta O O O O O Ta O O Ta O O Ta O O O O O O Y O", "tags": "00010110010111000001011011011100011010101001101101001010110000110101000111112111221121212222221222112111212122122211121211122221211211212212211211111111111111111111111111", "positions_angstrom": [[5.747, 2.725, 7.823], [1.735, 3.892, 5.854], [0.318, 4.396, 8.001], [6.29, 2.996, 9.333], [6.294, 5.914, 7.683], [4.944, 3.973, 11.656], [1.902, 3.976, 10.06], [0.259, 4.372, 6.374], [9.318, 0.576, 5.593], [9.196, 5.379, 13.001], [5.131, 6.697, 5.587], [9.557, 9.157, 11.225], [0.727, 4.943, 9.453], [1.335, 1.896, 11.698], [8.843, 1.992, 6.253], [10.344, 5.91, 5.97], [7.461, 5.685, 8.785], [9.013, 8.357, 6.233], [1.593, 8.544, 7.957], [6.811, 8.065, 10.77], [6.5, 4.325, 5.632], [5.551, 8.802, 10.055], [9.964, 10.478, 12.142], [5.953, 2.95, 6.234], [1.465, 8.079, 9.486], [6.428, 7.722, 12.342], [3.918, 0.04, 8.82], [9.953, 4.788, 10.465], [10.029, 4.423, 12.041], [4.193, 8.932, 9.196], [9.634, 3.344, 5.763], [9.035, 6.769, 6.435], [1.346, 0.962, 8.625], [2.009, 3.392, 11.576], [3.358, 1.685, 15.265], [6.416, 5.857, 6.054], [0.29, 8.945, 10.186], [2.049, 9.017, 6.474], [6.588, 1.739, 10.387], [10.226, 0.905, 8.656], [7.184, 6.644, 10.061], [4.352, 7.884, 7.926], [3.193, 3.701, 6.582], [1.192, 6.488, 9.494], [5.493, 6.552, 13.049], [0.735, 9.336, 5.617], [2.927, 8.427, 10.109], [5.216, 5.516, 11.841], [9.304, 1.963, 7.822], [6.312, 1.522, 12.039], [8.743, 6.346, 8.007], [9.842, 10.011, 7.929], [1.091, 4.377, 12.485], [4.4, 3.028, 5.669], [8.03, 9.168, 10.636], [3.531, 5.275, 7.063], [5.05, 3.729, 10.068], [3.504, 3.417, 12.144], [7.236, 1.981, 5.918], [2.794, 10.474, 6.582], [9.833, 9.723, 6.329], [7.792, 6.409, 5.479], [10.243, 1.494, 11.628], [4.869, 0.794, 12.518], [3.943, 6.858, 6.69], [9.741, 1.315, 10.115], [7.516, 4.09, 9.102], [9.504, 7.771, 12.027], [2.828, 7.73, 5.876], [3.059, 2.506, 7.705], [2.815, 0.906, 7.934], [7.427, 0.876, 12.956], [3.15, 4.747, 18.621], [5.724, 0.719, 15.388], [1.926, 8.169, 20.566], [1.028, 5.74, 19.958], [-0.133, 5.757, 23.838], [3.448, 5.152, 15.72], [-0.047, 7.441, 20.114], [2.838, 7.233, 15.075], [1.618, 8.421, 22.733], [6.865, 5.758, 23.838], [6.328, 6.492, 17.861], [4.976, 3.377, 16.622], [6.867, 7.01, 22.254], [6.566, 1.715, 18.13], [8.616, 8.421, 22.736], [10.01, 4.453, 15.531], [6.864, 4.286, 22.45], [5.113, 3.17, 22.74], [-0.135, 9.536, 22.45], [8.614, 4.61, 24.265], [6.867, 0.505, 23.844], [6.864, 1.759, 22.262], [4.886, 0.635, 20.141], [-0.134, 0.504, 23.844], [5.12, 9.858, 24.265], [1.616, 4.608, 24.268], [9.936, 2.927, 16.775], [8.401, 0.446, 19.963], [6.868, 9.539, 22.447], [4.991, 8.396, 20.705], [6.946, 6.821, 20.047], [-0.233, 2.226, 18.786], [5.111, 1.802, 24.216], [1.474, 2.975, 20.63], [1.614, 7.05, 24.206], [0.153, 0.992, 20.221], [5.116, 7.053, 24.208], [3.364, 5.757, 23.836], [3.396, 2.18, 20.146], [3.362, 4.284, 22.448], [8.614, 9.856, 24.268], [8.617, 1.8, 24.216], [5.744, 5.341, 16.224], [8.745, 5.768, 20.192], [6.8, 1.74, 20.189], [1.613, 1.798, 24.219], [10.047, 6.156, 16.76], [5.113, 4.612, 24.262], [3.661, 9.508, 19.773], [4.668, 7.268, 16.103], [5.187, 3.048, 20.619], [1.614, 3.167, 22.743], [-0.135, 7.009, 22.253], [3.366, 7.01, 22.253], [1.618, 9.855, 24.263], [1.224, 7.232, 13.836], [8.618, 7.051, 24.21], [0.003, 9.607, 19.469], [2.172, 0.488, 20.056], [-0.134, 1.757, 22.261], [3.725, 7.796, 18.604], [6.912, 8.656, 18.862], [8.614, 3.17, 22.742], [3.358, 6.412, 19.998], [3.363, 1.758, 22.261], [5.118, 8.421, 22.734], [8.493, 3.026, 20.641], [3.368, 0.505, 23.843], [3.37, 9.537, 22.45], [8.597, 8.252, 20.667], [-0.418, 4.224, 19.917], [-0.134, 4.284, 22.451], [8.701, 9.452, 18.688], [8.116, 3.978, 14.36], [5.089, 1.43, 17.104], [1.353, 6.778, 16.491], [3.338, 9.34, 14.778], [4.16, 0.413, 14.286], [9.645, 9.15, 14.399], [1.413, 3.045, 16.681], [4.05, 7.022, 13.519], [7.377, 4.355, 16.289], [6.752, 8.976, 16.104], [3.044, 3.834, 16.999], [9.529, 7.604, 18.238], [6.088, 3.129, 12.497], [5.61, 8.329, 17.324], [4.618, 10.076, 17.74], [5.216, 5.859, 20.273], [9.896, 7.441, 13.838], [9.483, 2.839, 12.268], [9.726, 4.58, 18.03], [8.854, 10.387, 17.164], [3.525, 2.06, 18.099], [8.832, 2.056, 15.368], [6.248, 5.706, 14.252], [8.087, 10.535, 14.97], [8.891, 6.787, 15.318]]}, "run_times": ["melt and quench of 2 cells with the learned potential PET-MAD, 64 runs (170 atoms): 2,291 to 6,774 s each on 4 vCPUs (AMD EPYC, Intel Xeon).", "r²SCAN relaxation, 128 runs (170 atoms): 118 to 1,296 s each on 16 vCPUs (AMD EPYC, Intel Xeon).", "HSE06 single point, 4 runs (170 atoms): 442 to 1,157 s each on 16 vCPUs (AMD EPYC)."]}